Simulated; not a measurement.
{"formula": "K3NaCr2Cl9", "space_group": "P-3m1", "property": "orbital make-up of the electronic states", "method": {"name": "r²SCAN+U+rVV10 (U = 1 eV on Cr), with Löwdin's projections of the states", "program": "our DFT code", "known_error": "In our tests on eleven compounds of Cr to Ni, VASP's U, which acts on other orbitals than our DFT code's, gave the d states 1 to 9 points more of the valence edge, in one made the lowest empty state another band's, and moved the d states' centre up by up to 0.4 eV and the anion's p down by up to 0.6 in the five where those were compared, while another choice of orbitals often changes a share by 10 to 60% of itself."}, "notes": ["Our DFT code projects the states on free atoms' orbitals, made orthogonal by Löwdin's method, and our own script averages over energy, so counts and shares are approximate.", "A shell's centre is the mean energy of the middle 80% of its filled states, over all its element's atoms, and its marks are the means around their 10% and 90% points. Its count includes its share of the bonds, so a formally empty shell has one too.", "Energies are from the valence-band top, and states are counted down to −17 eV. A shell may have gaps between its marks, so its centre is a mean and needn't be a level. Weight in a distant band can pull a mark far out, and the centre too.", "The U lowers the filled states of the shell that it acts on and raises the empty ones, so these figures depend on its size.", "The shares of the highest filled and the lowest empty state are means over any states that are degenerate with them. Those within 0.3 eV can differ, since a flatter band nearby can outweigh that state.", "The rest of the states lies in shells that aren't named, such as most elements' outer s, or in no orbital, as between the atoms. Most metals' empty p shells aren't projected on, so their neighbours' counts and shares take in part of that weight.", "The remaining notes are on the crystal's structure and ground state.", "In our tests on five chlorides and bromides, the gap in r²SCAN with a U was up to 1.5 eV too narrow.", "r²SCAN+U+rVV10 can choose the wrong magnetic order, or give one to a crystal that really has none."], "caution": "The crystal's structure or ground state is in some doubt; see the notes after the results.", "structure": {"cell": {"a": 6.996, "c": 8.653}, "sites": [["K", "1a", 0, 0, 0], ["K", "2d", "1/3", "2/3", 0.3456], ["Na", "1b", 0, 0, 0.5], ["Cr", "2d", "1/3", "2/3", 0.8368], ["Cl", "3e", 0.5, 0, 0], ["Cl", "6i", 0.173, 0.827, 0.6823]], "relaxed_in": "r²SCAN+U+rVV10 (U = 1 eV on Cr)", "starting_structure": "a calculated one from the Alexandria database"}, "values": {"filled_shells": {"K 3p": {"electrons_per_atom": 6.0, "centre_eV": -13.73, "lower_mark_eV": -13.8, "upper_mark_eV": -13.7}, "Cr 3d": {"electrons_per_atom": 4.5, "centre_eV": -3.24, "lower_mark_eV": -5.8, "upper_mark_eV": -1.2}, "Cl 3p": {"electrons_per_atom": 5.6, "centre_eV": -3.62, "lower_mark_eV": -5.2, "upper_mark_eV": -2.3}}, "shares_within_0.3_eV_of_the_valence_band_top_percent": {"Cr 3d": 67, "Cl 3p": 25, "the rest": 8}, "shares_within_0.3_eV_of_the_conduction_band_bottom_percent": {"Cr 3d": 67, "Cl 3p": 24, "the rest": 9}, "shares_of_the_highest_filled_state_percent": {"Cr 3d": 66, "Cl 3p": 26, "the rest": 9}, "shares_of_the_lowest_empty_state_percent": {"Cr 3d": 64, "Cl 3p": 24, "the rest": 12}, "other_spins_edge_below_the_valence_band_top_eV": 2.04, "other_spins_edge_above_the_conduction_band_bottom_eV": 2.16, "top_and_bottom_have_opposite_spins": false}, "ground_state": {"method": "r²SCAN+U+rVV10", "program": "our DFT code", "energy_above_hull_meV_per_atom": 39, "magnetic_order": "ferromagnetic", "kind_of_order_is_decided_in_this_method": false}, "notes_on_the_results": {"notes": ["The highest energy at which K 3p holds most of the states is −13.63 eV, and the next band begins 6.90 eV above that.", "The remaining notes are on the crystal's structure and ground state.", "The magnetic order is undecided, since the lowest states are too close to rank with confidence.", "In its magnetic order, a distortion strains the crystal by up to 1.1% and shifts atoms by up to 0.04 Å, which is averaged out in the structure that is given.", "The electrons with a U may settle in several states, and this is the lowest that a search found in this cell."]}, "run_times": {"this_property": ["Our DFT code, r²SCAN+U+rVV10 single point with density of states (15 atoms, 100 k-points, 567-point k-mesh for the density of states, spin-polarised): 1.9 min on 16 vCPUs (Intel Xeon)."]}}